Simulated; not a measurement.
{"molecule": "Mo(PhEt)(CO)3", "what": "How tricarbonyl(ethylbenzene)molybdenum ionises, takes up an electron and breaks into ions, in the gas", "formula": "C11H10MoO3", "ligands": {"PhEt": "ethylbenzene", "CO": "carbonyl"}, "about": "Each species is calculated as one molecule in vacuum, in its lowest form found. Molecules are chosen to fill series, and some have never been made.", "series": ["The ions of Mo(CO)3L (L neutral), in the gas", "The ions of Mo(PhEt)(CO)ₙ, in the gas", "Ions by the loss of L from Mo(CO)3L (L neutral), in the gas", "Ions by the loss of PhEt from Mo(PhEt)(CO)ₙ, in the gas", "Ions by the loss of CO from Mo(CO)3L (L neutral), in the gas", "Ions by the loss of CO from Mo(PhEt)(CO)ₙ, in the gas"], "method": {"program": "PySCF 2.15.1, with density fitting. Our own code converges most of its orbitals, by direct minimisation, moves the atoms, and does some of its sums in a faster order.", "structures": "Relaxed in ωB97X-D3(BJ) and def2-TZVP (def2-SVP on C and H past 12 atoms), with core potentials beyond Kr, and with diffuse s and p functions for an anion. Differences of its forces gave the harmonic vibrations. Hirshfeld's charges and spins rest on spherical, spin-restricted Hartree–Fock atoms in their ground configurations, with fractional fillings.", "search": "A neutral's shapes, conformers and spins were searched with the learned potential OrbMol-v2, and then with DFT. Each ion was relaxed in its likely spins, first in def2-SVP, from the neutral's structure, from forms that the potential proposed and, with up to 8 atoms, from stretched and bent ones. It's the lowest form that any start reached, even if its bonds changed. Other isomers weren't searched for, and may lie lower.", "energies": "Differences of single points on those structures, with all electrons and scalar relativity (X2C), in x2c-TZVPPall with diffuse s, p and d functions (on H, x2c-TZVPall with a diffuse s). Each electronic state is the lowest found in ωB97X-D3(BJ), and the other methods start from it. Open shells are unrestricted, and so is a singlet where that was found to lower it. The main method is ωB97M-V, whose VV10 term is added after convergence, and B2GP-PLYP is a double hybrid. Each species has the spin that is lowest in ωB97M-V, unless all three other functionals put another lower. PBE0, and r²SCAN more so, tend to spread a hole or an extra electron too widely, which makes such ions too stable. An anion counts only if it holds its electron, in ωB97M-V and at its own structure, since the energy of one that doesn't depends on the basis.", "shared_terms": "Every method's value includes the same spin–orbit shift, from two-component X2C with Boettger's screening, in a split-valence basis, with 30% exact and 70% non-collinear Slater exchange, whose spin part is scaled where a transition metal's spin would otherwise change. In tests that scaling itself lowered a state by up to 0.14 eV (2% of an ionisation energy), and which states had it isn't recorded. The shift can also miss much of a degenerate level's lowering, which matters most in small radicals of heavy metals. Adiabatic values and thresholds are for 0 K, with the same unscaled zero-point energies. Vertical ones have none. An affinity is positive where the anion lies below the neutral.", "neutrals_whose_search_was_refined_in_PBE0-D3(BJ)_in_dft": ["Mo(PhEt)(CO)3", "Mo(CO)3", "PhEt", "Mo(PhEt)(CO)2", "CO"]}, "checks_against_measurements": ["On 24 measured vertical ionisation energies of transition metals' compounds (d⁰ and d¹⁰ halides and oxides, metallocenes and two carbonyls), ωB97M-V is off by a mean of 0.22 eV (2.3%), which passes the limit of 5% that was set beforehand, as do its trends. It had no case like this one, so this counts as unchecked.", "On 23 measured adiabatic ionisation energies of transition metals' compounds (small oxides, carbonyls, Cp compounds and three monofluorides), ωB97M-V is off by a mean of 0.22 eV (2.9%), which passes the limit of 5% that was set beforehand, as do its trends. It had no case like this one, so this counts as unchecked.", "On 36 measured adiabatic electron affinities of transition metals' compounds (mostly oxides and carbonyls, with only two halides), ωB97M-V is off by a mean of 0.20 eV (9.8%), which passes the limit of 12% that was set beforehand, as do its trends. It had no case like this one, so this counts as unchecked.", "On 14 measured vertical detachment energies (two thirds of them of metal halides' closed-shell anions), ωB97M-V is off by a mean of 0.13 eV (2.7%), but that is too few to judge. It gave no value for 1 more. Its mean signed error is -2.0%, and its largest is 0.22 eV. Its differences between related molecules are 17% off, and 5 of the 5 that are clearly not zero have the right sign. The other methods' mean errors are PBE0-D3(BJ) 11.1% on 14, r²SCAN-D4 15.0% on 14, B2GP-PLYP-D3(BJ) 5.4% on 14, CCSD(T) 1.2% on 14.", "On 16 measured thresholds of dissociative ionisation (of halomethanes, three hydrides and three carbonyls), ωB97M-V is off by a mean of 0.25 eV (2.1%), which passes the limit of 3% that was set beforehand, as do its trends. It had no case like this one, so this counts as unchecked.", "Vertical affinities and the other thresholds have no check of their own."], "check_of_the_search": "120 of these molecules, of up to 25 atoms, were drawn at random and calculated again from other starts, with twice the search. Of 63 main-group ones, 59 kept their ionisation energies and adiabatic affinity within 0.05 eV (about 0.5% of an ionisation energy), and in 1 a value changed by over 0.2 eV or only one search found the ion. Of 57 with a transition metal, 54 kept their ionisation energies and adiabatic affinity within 0.05 eV (about 0.5% of an ionisation energy), and in none a value changed by over 0.2 eV or only one search found the ion.", "check_in_a_second_code": "Psi4 1.11 repeated ωB97M-V's single points for 56 small molecules drawn at random, from its own first guess and with no search for the electronic state. Of 99 adiabatic ionisation energies and affinities, 88 agree within 0.02 eV (about 0.2% of an ionisation energy, or 1% of an affinity), and 9 differ by over 0.1 eV. In 8 of those Psi4's total energies are the higher, as they would be if it stopped in a higher state. The median difference is 0.3 meV. ", "doubts": ["Some of these results are doubtful; see the notes after them."], "ionisation": {"vertical_ionisation_energy": {"eV": {"ωB97M-V": 7.2, "PBE0-D3(BJ)": 7.41, "r²SCAN-D4": 7.49, "B2GP-PLYP-D3(BJ)": 7.59}, "agreement": "They agree on its sign, and span 0.39 eV (5% of ωB97M-V's).", "of_which_eV": {"spin–orbit": -0.01}}, "adiabatic_ionisation_energy": {"eV": {"ωB97M-V": 6.83, "PBE0-D3(BJ)": 7.09, "r²SCAN-D4": 7.2, "B2GP-PLYP-D3(BJ)": 7.29}, "agreement": "They agree on its sign, and span 0.46 eV (7% of ωB97M-V's).", "of_which_eV": {"zero-point": 0.0, "spin–orbit": 0.0}}, "the_ion's_relaxation_from_the_neutral's_structure_in_ωB97M-V_eV": -0.39, "the_orbital_that_is_emptied_in_ωB97M-V": {"percent_on": {"Mo 4d": 59, "C 2p": 25, "O 2p": 13}, "rms_radius_Å": 1.9, "without_that_electron_it_is_a": "doublet"}}, "attachment": {"adiabatic_electron_affinity": {"eV": {"ωB97M-V": 0.2, "PBE0-D3(BJ)": 0.39, "r²SCAN-D4": 0.56, "B2GP-PLYP-D3(BJ)": 0.31}, "agreement": "They agree on its sign, and span 0.36 eV (180% of ωB97M-V's).", "of_which_eV": {"zero-point": 0.14, "spin–orbit": 0.0}}, "anion's_vertical_detachment_energy": {"eV": {"ωB97M-V": 0.89, "PBE0-D3(BJ)": 1.03, "r²SCAN-D4": 1.07, "B2GP-PLYP-D3(BJ)": 0.92}, "agreement": "They agree on its sign, and span 0.18 eV (20% of ωB97M-V's).", "of_which_eV": {"spin–orbit": 0.0}}, "the_extra_electron's_orbital_in_the_relaxed_anion_in_ωB97M-V": {"percent_on": {"C 2p": 80, "Mo 4d": 9, "beyond the free atoms' filled and partly filled shells": 5}, "rms_radius_Å": 2.2, "without_that_electron_it_is_a": "singlet"}, "notes": ["At the neutral's structure, Mo(PhEt)(CO)3⁻ isn't bound in these calculations, so no vertical affinity is given.", "With its dipole of 5.9 D in ωB97M-V, the neutral may hold an electron very weakly at its own structure, farther out than these bases reach."]}, "breaking": {"a_threshold_is": "The least energy that an electron has to bring, for two parts at rest in their lowest forms. An ion can appear later than that, since no barrier or rate of breaking is calculated, and attachment happens only at the molecule's resonances, which aren't calculated either. A negative threshold means that the step gives out energy. To break a bond into neutrals or an ion pair, an electron usually has to excite the molecule first, which can take several eV more than the energy given. Only the breaks that are listed were calculated, and another, such as one within a ligand or the loss of H2 or HX, may need less.", "breaks": [{"parts": [{"species": "Mo(CO)3", "name": "tricarbonylmolybdenum", "spins": {"Mo(CO)3": "singlet", "Mo(CO)3⁺": "doublet", "Mo(CO)3⁻": "doublet"}, "in_ωB97M-V_eV": {"adiabatic ionisation energy": 7.71, "adiabatic electron affinity": 1.08}}, {"species": "PhEt", "name": "ethylbenzene", "spins": {"PhEt": "singlet", "PhEt⁺": "doublet"}, "in_ωB97M-V_eV": {"adiabatic ionisation energy": 8.57}, "notes": ["No form of PhEt⁻ was found that holds its electron and lies less than 1 eV above PhEt, in ωB97X-D3(BJ) and without zero-point energy."]}], "thresholds": [{"bond dissociation energy at 0 K": "Mo(PhEt)(CO)3 → Mo(CO)3 + PhEt", "eV": {"ωB97M-V": 2.8, "PBE0-D3(BJ)": 2.69, "r²SCAN-D4": 2.63, "B2GP-PLYP-D3(BJ)": 3.03}, "agreement": "They agree on its sign, and span 0.40 eV (14% of ωB97M-V's).", "of_which_eV": {"zero-point": -0.05, "spin–orbit": 0.0}}, {"dissociative ionisation": "e⁻ + Mo(PhEt)(CO)3 → Mo(CO)3⁺ + PhEt + 2 e⁻", "eV": {"ωB97M-V": 10.51, "PBE0-D3(BJ)": 10.77, "r²SCAN-D4": 10.83, "B2GP-PLYP-D3(BJ)": 11.28}, "agreement": "They agree on its sign, and span 0.77 eV (7% of ωB97M-V's).", "of_which_eV": {"zero-point": -0.07, "spin–orbit": 0.0}, "dissociation_energy_of_Mo(PhEt)(CO)3⁺_into_these_in_ωB97M-V_eV": 3.68}, {"dissociative ionisation": "e⁻ + Mo(PhEt)(CO)3 → Mo(CO)3 + PhEt⁺ + 2 e⁻", "eV": {"ωB97M-V": 11.36, "PBE0-D3(BJ)": 11.19, "r²SCAN-D4": 11.07, "B2GP-PLYP-D3(BJ)": 11.7}, "agreement": "They agree on its sign, and span 0.63 eV (6% of ωB97M-V's).", "of_which_eV": {"zero-point": -0.11, "spin–orbit": 0.0}, "dissociation_energy_of_Mo(PhEt)(CO)3⁺_into_these_in_ωB97M-V_eV": 4.54}, {"dissociative attachment": "e⁻ + Mo(PhEt)(CO)3 → Mo(CO)3⁻ + PhEt", "eV": {"ωB97M-V": 1.72, "PBE0-D3(BJ)": 1.41, "r²SCAN-D4": 1.27, "B2GP-PLYP-D3(BJ)": 1.7}, "agreement": "They agree on its sign, and span 0.45 eV (26% of ωB97M-V's).", "of_which_eV": {"zero-point": -0.06, "spin–orbit": -0.01}, "dissociation_energy_of_Mo(PhEt)(CO)3⁻_into_these_in_ωB97M-V_eV": 1.92}, {"ion pair": "e⁻ + Mo(PhEt)(CO)3 → Mo(CO)3⁻ + PhEt⁺ + e⁻", "eV": {"ωB97M-V": 10.29, "PBE0-D3(BJ)": 9.92, "r²SCAN-D4": 9.71, "B2GP-PLYP-D3(BJ)": 10.36}, "agreement": "They agree on its sign, and span 0.65 eV (6% of ωB97M-V's).", "of_which_eV": {"zero-point": -0.12, "spin–orbit": -0.01}}]}, {"parts": [{"species": "Mo(PhEt)(CO)2", "name": "dicarbonyl(ethylbenzene)molybdenum", "spins": {"Mo(PhEt)(CO)2": "singlet", "Mo(PhEt)(CO)2⁺": "doublet", "Mo(PhEt)(CO)2⁻": "doublet"}, "in_ωB97M-V_eV": {"adiabatic ionisation energy": 6.48, "adiabatic electron affinity": 1.02}}, {"species": "CO", "name": "carbon monoxide", "spins": {"CO": "singlet", "CO⁺": "doublet"}, "in_ωB97M-V_eV": {"adiabatic ionisation energy": 14.21}, "notes": ["No form of CO⁻ was found that holds its electron and lies less than 1 eV above CO, in ωB97X-D3(BJ) and without zero-point energy."]}], "thresholds": [{"bond dissociation energy at 0 K": "Mo(PhEt)(CO)3 → Mo(PhEt)(CO)2 + CO", "eV": {"ωB97M-V": 2.08, "PBE0-D3(BJ)": 2.39, "r²SCAN-D4": 2.49, "B2GP-PLYP-D3(BJ)": 2.37}, "agreement": "They agree on its sign, and span 0.41 eV (20% of ωB97M-V's).", "of_which_eV": {"zero-point": -0.11, "spin–orbit": 0.0}}, {"dissociative ionisation": "e⁻ + Mo(PhEt)(CO)3 → Mo(PhEt)(CO)2⁺ + CO + 2 e⁻", "eV": {"ωB97M-V": 8.56, "PBE0-D3(BJ)": 9.08, "r²SCAN-D4": 9.27, "B2GP-PLYP-D3(BJ)": 9.3}, "agreement": "They agree on its sign, and span 0.74 eV (9% of ωB97M-V's).", "of_which_eV": {"zero-point": -0.1, "spin–orbit": -0.01}, "dissociation_energy_of_Mo(PhEt)(CO)3⁺_into_these_in_ωB97M-V_eV": 1.73}, {"dissociative ionisation": "e⁻ + Mo(PhEt)(CO)3 → Mo(PhEt)(CO)2 + CO⁺ + 2 e⁻", "eV": {"ωB97M-V": 16.29, "PBE0-D3(BJ)": 16.36, "r²SCAN-D4": 16.33, "B2GP-PLYP-D3(BJ)": 16.39}, "agreement": "They agree on its sign, and span 0.10 eV (1% of ωB97M-V's).", "of_which_eV": {"zero-point": -0.1, "spin–orbit": 0.0}, "dissociation_energy_of_Mo(PhEt)(CO)3⁺_into_these_in_ωB97M-V_eV": 9.47}, {"dissociative attachment": "e⁻ + Mo(PhEt)(CO)3 → Mo(PhEt)(CO)2⁻ + CO", "eV": {"ωB97M-V": 1.06, "PBE0-D3(BJ)": 1.18, "r²SCAN-D4": 1.15, "B2GP-PLYP-D3(BJ)": 1.06}, "agreement": "They agree on its sign, and span 0.12 eV (11% of ωB97M-V's).", "of_which_eV": {"zero-point": -0.19, "spin–orbit": 0.0}, "dissociation_energy_of_Mo(PhEt)(CO)3⁻_into_these_in_ωB97M-V_eV": 1.27}, {"ion pair": "e⁻ + Mo(PhEt)(CO)3 → Mo(PhEt)(CO)2⁻ + CO⁺ + e⁻", "eV": {"ωB97M-V": 15.28, "PBE0-D3(BJ)": 15.15, "r²SCAN-D4": 14.98, "B2GP-PLYP-D3(BJ)": 15.08}, "agreement": "They agree on its sign, and span 0.30 eV (2% of ωB97M-V's).", "of_which_eV": {"zero-point": -0.19, "spin–orbit": 0.0}}]}], "notes": ["In ωB97M-V the lowest dissociative ionisation here is e⁻ + Mo(PhEt)(CO)3 → Mo(PhEt)(CO)2⁺ + CO + 2 e⁻, at 8.56 eV. It's the lowest in the other methods too.", "In ωB97M-V the lowest dissociative attachment here is e⁻ + Mo(PhEt)(CO)3 → Mo(PhEt)(CO)2⁻ + CO, at 1.06 eV. It's the lowest in the other methods too."]}, "structures": [{"species": "Mo(PhEt)(CO)3", "spin": "singlet", "in_ωB97X-D3(BJ)": {"parts": [{"part": "Mo", "count": 1, "Hirshfeld_charge_e": 0.24}, {"part": "PhEt", "count": 1, "distances_Å": {"Mo–C": [2.309, 2.309, 2.318, 2.333, 2.333, 2.341]}, "Hirshfeld_charge_e": 0.15}, {"part": "CO", "count": 3, "distances_Å": {"Mo–C": 1.983}, "Hirshfeld_charge_e": -0.13}], "angles_degrees": {"C–Mo–C": [88], "C–Mo–PhEt": [126, 127]}, "zero_point_energy_eV": 5.054, "atoms_Å": "Mo 0.000 0.000 0.000; C -0.303 4.490 1.628; C -0.057 3.431 0.549; C -0.230 2.032 1.091; C -1.511 1.411 1.082; C -1.666 0.098 1.595; C -0.576 -0.586 2.192; C 0.697 0.041 2.201; C 0.868 1.353 1.691; H 0.400 4.370 2.468; H -1.325 4.413 2.033; H -0.175 5.503 1.219; H 0.959 3.532 0.139; H -0.751 3.576 -0.294; H -2.362 1.930 0.638; H -2.641 -0.389 1.538; H -0.703 -1.590 2.595; H 1.557 -0.492 2.612; H 1.850 1.828 1.715; C -1.168 -1.158 -1.109; O -1.872 -1.827 -1.727; C 1.506 -1.219 -0.425; O 2.391 -1.925 -0.634; C 0.441 1.024 -1.636; O 0.695 1.665 -2.558"}}, {"species": "Mo(PhEt)(CO)3⁺", "spin": "doublet", "⟨S²⟩_in_ωB97M-V": 0.76, "starts_relaxed": {"by the learned potential": 36, "by DFT": 3}, "in_ωB97X-D3(BJ)": {"parts": [{"part": "Mo", "count": 1, "Hirshfeld_charge_e": 0.36, "Hirshfeld_spin": 0.64}, {"part": "PhEt", "count": 1, "distances_Å": {"Mo–C": [2.336, 2.338, 2.342, 2.355, 2.397, 2.407]}, "Hirshfeld_charge_e": 0.54, "Hirshfeld_spin": 0.12}, {"part": "CO", "count": 1, "distances_Å": {"Mo–C": 2.026}, "Hirshfeld_charge_e": 0.03, "Hirshfeld_spin": 0.04}, {"part": "CO", "count": 2, "distances_Å": {"Mo–C": 2.039}, "Hirshfeld_charge_e": 0.04, "Hirshfeld_spin": 0.1}], "angles_degrees": {"C–Mo–C": [83, 84, 96], "C–Mo–PhEt": [121, 127, 129]}, "zero_point_energy_eV": 5.055, "atoms_Å": "Mo 0.000 0.000 0.000; C -0.737 4.522 1.659; C -0.445 3.505 0.547; C -0.431 2.101 1.093; C -1.598 1.308 1.105; C -1.605 0.015 1.723; C -0.436 -0.498 2.304; C 0.772 0.237 2.191; C 0.769 1.525 1.596; H 0.027 4.479 2.451; H -1.719 4.337 2.120; H -0.741 5.541 1.247; H 0.530 3.722 0.082; H -1.206 3.577 -0.245; H -2.520 1.704 0.674; H -2.528 -0.567 1.750; H -0.441 -1.481 2.778; H 1.701 -0.178 2.588; H 1.700 2.095 1.537; C -1.448 -0.658 -1.254; O -2.278 -1.015 -1.942; C 0.850 -1.809 -0.401; O 1.307 -2.829 -0.600; C 0.682 0.943 -1.664; O 1.043 1.508 -2.581"}}, {"species": "Mo(PhEt)(CO)3⁻", "spin": "doublet", "⟨S²⟩_in_ωB97M-V": 0.76, "spins_relaxed": ["doublet", "quartet"], "starts_relaxed": {"by the learned potential": 32, "by DFT": 4}, "in_ωB97X-D3(BJ)": {"parts": [{"part": "Mo", "count": 1, "Hirshfeld_charge_e": 0.28, "Hirshfeld_spin": 0.07}, {"part": "PhEt", "count": 1, "distances_Å": {"Mo–C": [2.326, 2.36, 2.382, 2.457, 2.507, 2.728]}, "Hirshfeld_charge_e": -0.46, "Hirshfeld_spin": 0.86}, {"part": "CO", "count": 2, "distances_Å": {"Mo–C": 1.938}, "Hirshfeld_charge_e": -0.28, "Hirshfeld_spin": 0.01}, {"part": "CO", "count": 1, "distances_Å": {"Mo–C": 1.958}, "Hirshfeld_charge_e": -0.26, "Hirshfeld_spin": 0.03}], "angles_degrees": {"C–Mo–C": [85, 89, 90], "C–Mo–PhEt": [120, 130]}, "zero_point_energy_eV": 4.917, "atoms_Å": "Mo 0.000 0.000 0.000; C -0.271 4.469 1.683; C 0.057 3.358 0.679; C -0.128 1.981 1.275; C -1.429 1.360 1.232; C -1.573 0.036 1.789; C -0.489 -0.617 2.380; C 0.761 0.070 2.619; C 0.948 1.299 1.857; H 0.383 4.404 2.568; H -1.313 4.385 2.034; H -0.142 5.468 1.233; H 1.097 3.460 0.328; H -0.582 3.453 -0.214; H -2.284 1.889 0.808; H -2.525 -0.487 1.677; H -0.623 -1.642 2.737; H 1.636 -0.500 2.935; H 1.935 1.769 1.828; C -1.119 -1.113 -1.126; O -1.804 -1.754 -1.824; C 1.517 -1.186 -0.355; O 2.429 -1.885 -0.555; C 0.411 0.960 -1.623; O 0.622 1.549 -2.613"}}], "notes_on_the_results": {"doubts": ["ωB97M-V lies 0.53 eV outside the other functionals' range for e⁻ + Mo(PhEt)(CO)3 → Mo(PhEt)(CO)2⁺ + CO + 2 e⁻, so the main value is unsure. In smaller compounds of transition metals where it did so, CCSD(T) usually lay towards the others."]}, "run_times": ["ωB97X-D3(BJ) relaxations of a neutral species, with its vibrations, and its single points in four functionals and with spin–orbit coupling, and its ions at that structure, its Hartree–Fock orbitals and its dipole in small fields, in PySCF, 2 runs (23 to 25 atoms): 2,789 to 3,194 s each on 16 vCPUs (AMD EPYC).", "search over the ions' shapes, conformers and spins, with the learned potential OrbMol-v2, 4 runs (7 to 25 atoms): 32 to 292 s each on 4 vCPUs (AMD EPYC).", "ωB97X-D3(BJ) relaxations of a cation, with its vibrations, and its single points in four functionals and with spin–orbit coupling, in PySCF, 2 runs (23 to 25 atoms): 3,241 to 3,462 s each on 16 vCPUs (AMD EPYC).", "ωB97X-D3(BJ) relaxations of an anion, with its vibrations, and its single points in four functionals and with spin–orbit coupling, in PySCF, 2 runs (23 to 25 atoms): 3,004 to 5,476 s each on 16 vCPUs (AMD EPYC).", "ωB97X-D3(BJ) relaxations of a neutral species, with its vibrations, and its single points in four functionals and with spin–orbit coupling, and its ions at that structure, its Hartree–Fock orbitals and its dipole in small fields, in PySCF, 2 runs (7 to 18 atoms): 505 to 567 s each on 8 vCPUs (AMD EPYC, Intel Xeon).", "ωB97X-D3(BJ) relaxations of a cation, with its vibrations, and its single points in four functionals and with spin–orbit coupling, in PySCF, 2 runs (7 to 18 atoms): 676 to 955 s each on 8 vCPUs (AMD EPYC, Intel Xeon).", "ωB97X-D3(BJ) relaxations of an anion, with its vibrations, and its single points in four functionals and with spin–orbit coupling, in PySCF (7 atoms): 1,132 s on 8 vCPUs (AMD EPYC).", "ωB97X-D3(BJ) relaxations of an anion, in PySCF (18 atoms): 108 s on 8 vCPUs (AMD EPYC).", "ωB97X-D3(BJ) relaxations of a neutral species, with its vibrations, and its single points in four functionals and with spin–orbit coupling, and its ions at that structure, its Hartree–Fock orbitals and its dipole in small fields, in PySCF (2 atoms): 21 s on 4 vCPUs (AMD EPYC).", "ωB97X-D3(BJ) relaxations of a cation, with its vibrations, and its single points in four functionals and with spin–orbit coupling, in PySCF (2 atoms): 26 s on 4 vCPUs (AMD EPYC).", "ωB97X-D3(BJ) relaxations of an anion, in PySCF (2 atoms): 14 s on 4 vCPUs (AMD EPYC)."]}